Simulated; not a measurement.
{"material": "amorphous Zr₀.₆Ti₀.₄O₂ on GaN", "family": "amorphous insulators on GaN and silicon carbide", "design": {"channel": "GaN", "host": "Zr", "guest": "Ti", "share": 0.4, "nitrogen": 0}, "what": "one periodic stack of amorphous Zr₀.₆Ti₀.₄O₂ and GaN(0001), with two interfaces", "formula": "Ga120Ti14Zr21H18N120O79", "method": "Quenched from the melt with the learned potential PET-MAD, and partly relaxed in r²SCAN with the channel's inner planes held. The barriers use this stack's line-up, HSE06 edges for the channel, and dielectric-dependent PBE0 edges for the vibrating glass. The channel is two mirrored halves, whose backs are capped with hydrogen and face each other across a gap.", "check_against_measurements": {"summary": "Barriers for holes were compared with 18 photoemission values from three groups, mostly of simple oxides on GaN. A change of insulator within one group's values was 0.63 eV off, against 1.03 eV for predicting no change, but among the metal oxides alone it was hardly better than predicting no change. Barriers for electrons failed the same check (1.6 eV off, no better than no change), and oxynitrides, the interface's own dipole and the other properties are unchecked.", "properties": {"barrier for holes": {"bar": "missed, with an error in a change of 0.63 eV, where 0.5 was allowed and predicting no change gives 1.03", "least_change_taken_as_resolved": "0.65 eV"}}, "failed": {"barrier for electrons": "an error in a change of 1.63 eV, against a bar of 0.50 and 1.60 for predicting no change"}}, "known_limit": "Against 12 measured cases on GaN and SiC, ten of this method's conduction edges were within about 0.8 eV, as often high as low. MgO's was about 3 eV too low, and that of an oxide of Al and Ti 1.5 eV too high. So a change in the barrier for electrons between insulators was no better than predicting none.", "caveats": ["By our own rule, a cell is partly crystallised if its cations' strongest Bragg peak is over half a perfect crystal's. Glassy ones have 0.15 to 0.4 of it, and some lie between.", "The hybrid's gaps of these glasses can miss those of real films by about 2 eV either way. Silica's is 9.9 eV against a measured 8.9 (Afanas'ev and Stesmans, 2000), and MgO's barriers on GaN are 2.3 eV for holes and 0.1 for electrons, against a measured 1.2 and 2.8 (Supardan and colleagues, 2019)."], "against_photoemission": "This very pair wasn't compared. In the check's ZrO₂ on GaN, the insulator's conduction edge over the channel's valence edge is 0.32 eV below one group's measured value, and the barrier for holes is 0.75 eV above one group's measured value. This design may miss by another amount.", "quench_ps": 13.8, "partly_crystallised": false, "strongest_bragg_peak_of_the_cations": 0.389, "barriers_ev": {"electrons": 0.884, "holes": 0.95}, "r2scan_gap_at_one_k_point_ev": 2.388, "largest_force_left_ev_angstrom": 0.043, "structure_from_learned_potential": {"lattice_angstrom": [[9.567, 5.524, 0.0], [-9.567, 5.524, 0.0], [0.0, 0.0, 44.058]], "sites_fractional": [["Ga", 0.0037, 0.5023, 0.6361], ["Ga", 0.1716, 0.8316, 0.6386], ["Ga", 0.999, 0.0034, 0.6378], ["Ga", 0.1627, 0.3298, 0.6382], ["Ga", 0.3327, 0.6628, 0.6353], ["Ga", 0.3264, 0.1586, 0.6377], ["Ga", 0.4993, 0.4942, 0.638], ["Ga", 0.6675, 0.8271, 0.6372], ["Ga", 0.5032, 0.9936, 0.6385], ["Ga", 0.6716, 0.3366, 0.6359], ["Ga", 0.8329, 0.6625, 0.6335], ["Ga", 0.8332, 0.167, 0.6341], ["N", 0.1698, 0.6683, 0.6215], ["N", 0.3378, 0.9962, 0.6233], ["N", 0.1639, 0.1668, 0.6219], ["N", 0.3323, 0.4948, 0.6229], ["N", 0.5019, 0.8291, 0.6228], ["N", 0.4975, 0.3269, 0.6236], ["N", 0.6625, 0.661, 0.6215], ["N", 0.8302, 0.9956, 0.6221], ["N", 0.6631, 0.1638, 0.6222], ["N", 0.837, 0.4981, 0.6202], ["N", 0.0039, 0.8357, 0.6241], ["N", 0.0019, 0.3353, 0.6217], ["Ga", 0.1671, 0.6673, 0.5777], ["Ga", 0.3343, 0.9994, 0.5787], ["Ga", 0.1663, 0.1672, 0.5781], ["Ga", 0.3331, 0.4986, 0.5784], ["Ga", 0.5006, 0.8334, 0.5782], ["Ga", 0.4995, 0.3323, 0.5786], ["Ga", 0.665, 0.6657, 0.5776], ["Ga", 0.8331, 0.9988, 0.5779], ["Ga", 0.6654, 0.1659, 0.578], ["Ga", 0.834, 0.4992, 0.5769], ["Ga", 0.0017, 0.8346, 0.5786], ["Ga", 0.0012, 0.3344, 0.5777], ["N", 0.0, 0.5, 0.5634], ["N", 0.1667, 0.8333, 0.5634], ["N", 0.0, 0.0, 0.5634], ["N", 0.1667, 0.3333, 0.5634], ["N", 0.3333, 0.6667, 0.5634], ["N", 0.3333, 0.1667, 0.5634], ["N", 0.5, 0.5, 0.5634], ["N", 0.6667, 0.8333, 0.5634], ["N", 0.5, 0.0, 0.5634], ["N", 0.6667, 0.3333, 0.5634], ["N", 0.8333, 0.6667, 0.5634], ["N", 0.8333, 0.1667, 0.5634], ["Ga", 0.0, 0.5, 0.5189], ["Ga", 0.1667, 0.8333, 0.5189], ["Ga", 0.0, 0.0, 0.5189], ["Ga", 0.1667, 0.3333, 0.5189], ["Ga", 0.3333, 0.6667, 0.5189], ["Ga", 0.3333, 0.1667, 0.5189], ["Ga", 0.5, 0.5, 0.5189], ["Ga", 0.6667, 0.8333, 0.5189], ["Ga", 0.5, 0.0, 0.5189], ["Ga", 0.6667, 0.3333, 0.5189], ["Ga", 0.8333, 0.6667, 0.5189], ["Ga", 0.8333, 0.1667, 0.5189], ["N", 0.1667, 0.6667, 0.5044], ["N", 0.3333, 1.0, 0.5044], ["N", 0.1667, 0.1667, 0.5044], ["N", 0.3333, 0.5, 0.5044], ["N", 0.5, 0.8333, 0.5044], ["N", 0.5, 0.3333, 0.5044], ["N", 0.6667, 0.6667, 0.5044], ["N", 0.8333, 1.0, 0.5044], ["N", 0.6667, 0.1667, 0.5044], ["N", 0.8333, 0.5, 0.5044], ["N", 0.0, 0.8333, 0.5044], ["N", 1.0, 0.3333, 0.5044], ["Ga", 0.1667, 0.6667, 0.46], ["Ga", 0.3333, 1.0, 0.46], ["Ga", 0.1667, 0.1667, 0.46], ["Ga", 0.3333, 0.5, 0.46], ["Ga", 0.5, 0.8333, 0.46], ["Ga", 0.5, 0.3333, 0.46], ["Ga", 0.6667, 0.6667, 0.46], ["Ga", 0.8333, 1.0, 0.46], ["Ga", 0.6667, 0.1667, 0.46], ["Ga", 0.8333, 0.5, 0.46], ["Ga", 0.0, 0.8333, 0.46], ["Ga", 1.0, 0.3333, 0.46], ["N", 0.0, 0.5, 0.4455], ["N", 0.1667, 0.8333, 0.4455], ["N", 0.0, 0.0, 0.4455], ["N", 0.1667, 0.3333, 0.4455], ["N", 0.3333, 0.6667, 0.4455], ["N", 0.3333, 0.1667, 0.4455], ["N", 0.5, 0.5, 0.4455], ["N", 0.6667, 0.8333, 0.4455], ["N", 0.5, 0.0, 0.4455], ["N", 0.6667, 0.3333, 0.4455], ["N", 0.8333, 0.6667, 0.4455], ["N", 0.8333, 0.1667, 0.4455], ["Ga", 0.0, 0.5, 0.401], ["Ga", 0.1667, 0.8333, 0.401], ["Ga", 0.0, 0.0, 0.401], ["Ga", 0.1667, 0.3333, 0.401], ["Ga", 0.3333, 0.6667, 0.401], ["Ga", 0.3333, 0.1667, 0.401], ["Ga", 0.5, 0.5, 0.401], ["Ga", 0.6667, 0.8333, 0.401], ["Ga", 0.5, 0.0, 0.401], ["Ga", 0.6667, 0.3333, 0.401], ["Ga", 0.8333, 0.6667, 0.401], ["Ga", 0.8333, 0.1667, 0.401], ["N", 0.1667, 0.6667, 0.3865], ["N", 0.3333, 1.0, 0.3865], ["N", 0.1667, 0.1667, 0.3865], ["N", 0.3333, 0.5, 0.3865], ["N", 0.5, 0.8333, 0.3865], ["N", 0.5, 0.3333, 0.3865], ["N", 0.6667, 0.6667, 0.3865], ["N", 0.8333, 1.0, 0.3865], ["N", 0.6667, 0.1667, 0.3865], ["N", 0.8333, 0.5, 0.3865], ["N", 0.0, 0.8333, 0.3865], ["N", 1.0, 0.3333, 0.3865], ["H", 0.3333, 1.0, 0.3634], ["H", 0.1667, 0.1667, 0.3634], ["H", 0.3333, 0.5, 0.3634], ["H", 0.5, 0.8333, 0.3634], ["H", 0.6667, 0.6667, 0.3634], ["H", 0.6667, 0.1667, 0.3634], ["H", 0.8333, 0.5, 0.3634], ["H", 0.0, 0.8333, 0.3634], ["H", 1.0, 0.3333, 0.3634], ["Ga", 0.9976, 0.4967, 0.0003], ["Ga", 0.1666, 0.8336, 0.9987], ["Ga", 0.9984, 0.9988, 0.9998], ["Ga", 0.1639, 0.3335, 0.003], ["Ga", 0.3358, 0.6664, 0.9978], ["Ga", 0.3256, 0.1634, 0.0007], ["Ga", 0.4943, 0.4959, 0.0025], ["Ga", 0.6677, 0.8344, 0.9985], ["Ga", 0.4963, 0.9995, 0.0003], ["Ga", 0.6618, 0.3333, 0.0006], ["Ga", 0.8329, 0.6646, 0.9993], ["Ga", 0.8311, 0.1638, 0.0006], ["N", 0.1677, 0.666, 0.0126], ["N", 0.329, 0.9993, 0.0151], ["N", 0.1613, 0.164, 0.0156], ["N", 0.3302, 0.5006, 0.0156], ["N", 0.5014, 0.834, 0.0137], ["N", 0.4942, 0.3288, 0.0153], ["N", 0.6655, 0.6657, 0.0136], ["N", 0.8322, 0.9962, 0.0148], ["N", 0.6643, 0.1671, 0.0138], ["N", 0.8305, 0.4983, 0.0148], ["N", 0.999, 0.8323, 0.0138], ["N", 0.9952, 0.3306, 0.0154], ["Ga", 0.1675, 0.667, 0.0579], ["Ga", 0.3326, 0.9998, 0.059], ["Ga", 0.1659, 0.1657, 0.0594], ["Ga", 0.3329, 0.5008, 0.0594], ["Ga", 0.5005, 0.8331, 0.0583], ["Ga", 0.4992, 0.3323, 0.0594], ["Ga", 0.6674, 0.6673, 0.0585], ["Ga", 0.8334, 0.999, 0.0589], ["Ga", 0.6663, 0.1667, 0.0586], ["Ga", 0.833, 0.5, 0.0589], ["Ga", 0.0003, 0.8333, 0.0584], ["Ga", 0.9989, 0.3329, 0.0593], ["N", 0.0, 0.5, 0.0735], ["N", 0.1667, 0.8333, 0.0735], ["N", 0.0, 0.0, 0.0735], ["N", 0.1667, 0.3333, 0.0735], ["N", 0.3333, 0.6667, 0.0735], ["N", 0.3333, 0.1667, 0.0735], ["N", 0.5, 0.5, 0.0735], ["N", 0.6667, 0.8333, 0.0735], ["N", 0.5, 0.0, 0.0735], ["N", 0.6667, 0.3333, 0.0735], ["N", 0.8333, 0.6667, 0.0735], ["N", 0.8333, 0.1667, 0.0735], ["Ga", 0.0, 0.5, 0.1179], ["Ga", 0.1667, 0.8333, 0.1179], ["Ga", 0.0, 0.0, 0.1179], ["Ga", 0.1667, 0.3333, 0.1179], ["Ga", 0.3333, 0.6667, 0.1179], ["Ga", 0.3333, 0.1667, 0.1179], ["Ga", 0.5, 0.5, 0.1179], ["Ga", 0.6667, 0.8333, 0.1179], ["Ga", 0.5, 0.0, 0.1179], ["Ga", 0.6667, 0.3333, 0.1179], ["Ga", 0.8333, 0.6667, 0.1179], ["Ga", 0.8333, 0.1667, 0.1179], ["N", 0.1667, 0.6667, 0.1324], ["N", 0.3333, 1.0, 0.1324], ["N", 0.1667, 0.1667, 0.1324], ["N", 0.3333, 0.5, 0.1324], ["N", 0.5, 0.8333, 0.1324], ["N", 0.5, 0.3333, 0.1324], ["N", 0.6667, 0.6667, 0.1324], ["N", 0.8333, 1.0, 0.1324], ["N", 0.6667, 0.1667, 0.1324], ["N", 0.8333, 0.5, 0.1324], ["N", 0.0, 0.8333, 0.1324], ["N", 1.0, 0.3333, 0.1324], ["Ga", 0.1667, 0.6667, 0.1768], ["Ga", 0.3333, 1.0, 0.1768], ["Ga", 0.1667, 0.1667, 0.1768], ["Ga", 0.3333, 0.5, 0.1768], ["Ga", 0.5, 0.8333, 0.1768], ["Ga", 0.5, 0.3333, 0.1768], ["Ga", 0.6667, 0.6667, 0.1768], ["Ga", 0.8333, 1.0, 0.1768], ["Ga", 0.6667, 0.1667, 0.1768], ["Ga", 0.8333, 0.5, 0.1768], ["Ga", 0.0, 0.8333, 0.1768], ["Ga", 1.0, 0.3333, 0.1768], ["N", 0.0, 0.5, 0.1914], ["N", 0.1667, 0.8333, 0.1914], ["N", 0.0, 0.0, 0.1914], ["N", 0.1667, 0.3333, 0.1914], ["N", 0.3333, 0.6667, 0.1914], ["N", 0.3333, 0.1667, 0.1914], ["N", 0.5, 0.5, 0.1914], ["N", 0.6667, 0.8333, 0.1914], ["N", 0.5, 0.0, 0.1914], ["N", 0.6667, 0.3333, 0.1914], ["N", 0.8333, 0.6667, 0.1914], ["N", 0.8333, 0.1667, 0.1914], ["Ga", 0.0, 0.5, 0.2358], ["Ga", 0.1667, 0.8333, 0.2358], ["Ga", 0.0, 0.0, 0.2358], ["Ga", 0.1667, 0.3333, 0.2358], ["Ga", 0.3333, 0.6667, 0.2358], ["Ga", 0.3333, 0.1667, 0.2358], ["Ga", 0.5, 0.5, 0.2358], ["Ga", 0.6667, 0.8333, 0.2358], ["Ga", 0.5, 0.0, 0.2358], ["Ga", 0.6667, 0.3333, 0.2358], ["Ga", 0.8333, 0.6667, 0.2358], ["Ga", 0.8333, 0.1667, 0.2358], ["N", 0.1667, 0.6667, 0.2503], ["N", 0.3333, 1.0, 0.2503], ["N", 0.1667, 0.1667, 0.2503], ["N", 0.3333, 0.5, 0.2503], ["N", 0.5, 0.8333, 0.2503], ["N", 0.5, 0.3333, 0.2503], ["N", 0.6667, 0.6667, 0.2503], ["N", 0.8333, 1.0, 0.2503], ["N", 0.6667, 0.1667, 0.2503], ["N", 0.8333, 0.5, 0.2503], ["N", 0.0, 0.8333, 0.2503], ["N", 1.0, 0.3333, 0.2503], ["H", 0.3333, 1.0, 0.2735], ["H", 0.1667, 0.1667, 0.2735], ["H", 0.3333, 0.5, 0.2735], ["H", 0.5, 0.8333, 0.2735], ["H", 0.6667, 0.6667, 0.2735], ["H", 0.6667, 0.1667, 0.2735], ["H", 0.8333, 0.5, 0.2735], ["H", 0.0, 0.8333, 0.2735], ["H", 1.0, 0.3333, 0.2735], ["O", 0.4049, 0.3794, 0.85], ["Zr", 0.471, 0.3239, 0.9325], ["O", 0.7118, 0.0237, 0.9026], ["O", 0.9693, 0.3343, 0.8062], ["Zr", 0.5184, 0.6537, 0.9348], ["O", 0.4644, 0.1518, 0.913], ["O", 0.4802, 0.4841, 0.9606], ["Ti", 0.582, 0.0833, 0.8189], ["O", 0.1889, 0.8252, 0.6816], ["O", 0.6647, 0.794, 0.6798], ["O", 0.7783, 0.2983, 0.9079], ["O", 0.8401, 0.4761, 0.7674], ["Ti", 0.232, 0.2704, 0.8652], ["O", 0.4808, 0.6611, 0.8898], ["Zr", 0.2245, 0.9418, 0.8539], ["O", 0.4644, 0.4617, 0.6799], ["O", 0.5367, 0.7675, 0.7838], ["Zr", 0.7132, 0.7688, 0.7867], ["O", 0.9379, 0.6375, 0.9042], ["O", 0.4116, 0.8968, 0.9008], ["O", 0.3754, 0.6655, 0.9571], ["O", 0.2755, 0.4459, 0.7811], ["Zr", 0.0874, 0.9866, 0.7805], ["Zr", 0.9097, 0.2668, 0.8789], ["O", 0.7312, 0.2029, 0.8537], ["O", 0.369, 0.8013, 0.7303], ["O", 0.5804, 0.5039, 0.9072], ["Ti", 0.4968, 0.376, 0.7152], ["O", 0.2542, 0.0986, 0.6753], ["O", 0.4668, 0.6321, 0.7266], ["O", 0.7467, 0.041, 0.7223], ["Ti", 0.0095, 0.6469, 0.7773], ["O", 0.4411, 0.0758, 0.8511], ["O", 0.8535, 0.3402, 0.7209], ["O", 0.1428, 0.0839, 0.8577], ["O", 0.9351, 0.7763, 0.7118], ["Zr", 0.1235, 0.967, 0.7046], ["O", 0.3219, 0.6481, 0.6776], ["O", 0.9475, 0.7685, 0.7753], ["O", 0.2243, 0.9619, 0.7435], ["O", 0.7875, 0.6154, 0.6728], ["Ti", 0.1366, 0.1915, 0.9374], ["O", 0.7378, 0.5173, 0.8579], ["O", 0.168, 0.8508, 0.9565], ["O", 0.5233, 0.3441, 0.7587], ["O", 0.184, 0.9362, 0.8103], ["O", 0.628, 0.1644, 0.7476], ["Ti", 0.2066, 0.6944, 0.7065], ["Ti", 0.8179, 0.0105, 0.9314], ["O", 0.0236, 0.5485, 0.677], ["Zr", 0.6661, 0.1758, 0.7018], ["O", 0.5643, 0.9376, 0.8454], ["Ti", 0.9207, 0.1441, 0.8123], ["Zr", 0.1269, 0.5231, 0.8286], ["O", 0.3188, 0.3465, 0.7273], ["O", 0.9873, 0.7975, 0.8551], ["O", 0.8575, 0.664, 0.9575], ["O", 0.4522, 0.005, 0.7909], ["Zr", 0.8729, 0.5258, 0.7049], ["O", 0.9704, 0.4704, 0.9594], ["Zr", 0.4173, 0.1151, 0.7582], ["Ti", 0.3075, 0.4893, 0.7013], ["O", 0.7271, 0.8022, 0.7404], ["Zr", 0.3482, 0.6415, 0.7655], ["O", 0.6818, 0.8269, 0.9546], ["Ti", 0.7549, 0.7127, 0.706], ["Ti", 0.1921, 0.2812, 0.7626], ["O", 0.0875, 0.1698, 0.7975], ["Zr", 0.4098, 0.7664, 0.8625], ["Zr", 0.9585, 0.1582, 0.707], ["O", 0.6955, 0.7548, 0.8455], ["O", 0.179, 0.9343, 0.903], ["O", 0.8107, 0.1162, 0.9605], ["O", 0.8372, 0.1824, 0.675], ["O", 0.0633, 0.0734, 0.7358], ["O", 0.2181, 0.7479, 0.8543], ["O", 0.2834, 0.1778, 0.7746], ["O", 0.0048, 0.2586, 0.7498], ["O", 0.8855, 0.9383, 0.8059], ["Zr", 0.5873, 0.1011, 0.8864], ["O", 0.705, 0.35, 0.6775], ["O", 0.1528, 0.3205, 0.9614], ["Zr", 0.8849, 0.9046, 0.8579], ["O", 0.6516, 0.5729, 0.8009], ["O", 0.1218, 0.3472, 0.8578], ["O", 0.5396, 0.9814, 0.6808], ["O", 0.1787, 0.6416, 0.7861], ["Zr", 0.8333, 0.4713, 0.934], ["Zr", 0.8307, 0.2753, 0.7656], ["O", 0.9775, 0.0138, 0.6798], ["O", 0.0046, 0.0052, 0.9557], ["O", 0.2039, 0.5263, 0.7272], ["O", 0.3342, 0.6079, 0.8336], ["O", 0.6847, 0.5322, 0.7231], ["O", 0.1455, 0.3311, 0.6809], ["O", 0.2808, 0.2841, 0.9074], ["O", 0.9913, 0.4751, 0.8669], ["O", 0.9899, 0.1744, 0.9121], ["O", 0.9749, 0.5919, 0.8187], ["Ti", 0.3378, 0.9633, 0.9302], ["O", 0.4562, 0.9893, 0.9601], ["Zr", 0.9984, 0.8209, 0.9277], ["Zr", 0.5764, 0.5547, 0.8624], ["Zr", 0.5734, 0.8471, 0.714], ["O", 0.7503, 0.0946, 0.7941], ["O", 0.8948, 0.0965, 0.8523], ["O", 0.3041, 0.1757, 0.9584], ["O", 0.477, 0.2041, 0.711], ["Ti", 0.9217, 0.6033, 0.8595], ["O", 0.6463, 0.2764, 0.8037], ["Ti", 0.6632, 0.4273, 0.785], ["O", 0.8718, 0.8811, 0.9041], ["O", 0.6461, 0.3568, 0.9583], ["O", 0.0549, 0.6445, 0.7332]]}, "structure_after_r2scan": {"lattice_angstrom": [[9.567, 5.524, 0.0], [-9.567, 5.524, 0.0], [0.0, 0.0, 44.058]], "sites_fractional": [["Ga", 0.0046, 0.5042, 0.636], ["Ga", 0.172, 0.8331, 0.6385], ["Ga", 0.9998, 0.0048, 0.6377], ["Ga", 0.1639, 0.3316, 0.638], ["Ga", 0.3336, 0.6648, 0.6354], ["Ga", 0.3277, 0.1607, 0.6376], ["Ga", 0.4998, 0.4959, 0.638], ["Ga", 0.6683, 0.8289, 0.6375], ["Ga", 0.5043, 0.996, 0.6388], ["Ga", 0.6722, 0.3381, 0.6358], ["Ga", 0.8337, 0.6648, 0.6335], ["Ga", 0.8341, 0.169, 0.6345], ["N", 0.1708, 0.67, 0.6214], ["N", 0.3385, 0.9979, 0.6234], ["N", 0.165, 0.1682, 0.622], ["N", 0.3333, 0.4968, 0.6229], ["N", 0.5031, 0.8312, 0.623], ["N", 0.4985, 0.3292, 0.6236], ["N", 0.6632, 0.6628, 0.6217], ["N", 0.8309, 0.9976, 0.6223], ["N", 0.6642, 0.1656, 0.6223], ["N", 0.8379, 0.5002, 0.6203], ["N", 0.0049, 0.8375, 0.6239], ["N", 0.0028, 0.3369, 0.6218], ["Ga", 0.1671, 0.6676, 0.5777], ["Ga", 0.3344, 0.9996, 0.5788], ["Ga", 0.1663, 0.1673, 0.5781], ["Ga", 0.3331, 0.4989, 0.5784], ["Ga", 0.5008, 0.8337, 0.5783], ["Ga", 0.4994, 0.3327, 0.5786], ["Ga", 0.6652, 0.666, 0.5777], ["Ga", 0.833, 0.9992, 0.578], ["Ga", 0.6655, 0.1661, 0.5781], ["Ga", 0.8341, 0.4995, 0.577], ["Ga", 0.0019, 0.8349, 0.5786], ["Ga", 0.0013, 0.3345, 0.5778], ["N", 0.0, 0.5, 0.5634], ["N", 0.1667, 0.8333, 0.5634], ["N", 0.0, 0.0, 0.5634], ["N", 0.1667, 0.3333, 0.5634], ["N", 0.3333, 0.6667, 0.5634], ["N", 0.3333, 0.1667, 0.5634], ["N", 0.5, 0.5, 0.5634], ["N", 0.6667, 0.8333, 0.5634], ["N", 0.5, 0.0, 0.5634], ["N", 0.6667, 0.3333, 0.5634], ["N", 0.8333, 0.6667, 0.5634], ["N", 0.8333, 0.1667, 0.5634], ["Ga", 0.0, 0.5, 0.5189], ["Ga", 0.1667, 0.8333, 0.5189], ["Ga", 0.0, 0.0, 0.5189], ["Ga", 0.1667, 0.3333, 0.5189], ["Ga", 0.3333, 0.6667, 0.5189], ["Ga", 0.3333, 0.1667, 0.5189], ["Ga", 0.5, 0.5, 0.5189], ["Ga", 0.6667, 0.8333, 0.5189], ["Ga", 0.5, 0.0, 0.5189], ["Ga", 0.6667, 0.3333, 0.5189], ["Ga", 0.8333, 0.6667, 0.5189], ["Ga", 0.8333, 0.1667, 0.5189], ["N", 0.1667, 0.6667, 0.5044], ["N", 0.3333, 1.0, 0.5044], ["N", 0.1667, 0.1667, 0.5044], ["N", 0.3333, 0.5, 0.5044], ["N", 0.5, 0.8333, 0.5044], ["N", 0.5, 0.3333, 0.5044], ["N", 0.6667, 0.6667, 0.5044], ["N", 0.8333, 1.0, 0.5044], ["N", 0.6667, 0.1667, 0.5044], ["N", 0.8333, 0.5, 0.5044], ["N", 0.0, 0.8333, 0.5044], ["N", 1.0, 0.3333, 0.5044], ["Ga", 0.1667, 0.6667, 0.46], ["Ga", 0.3333, 1.0, 0.46], ["Ga", 0.1667, 0.1667, 0.46], ["Ga", 0.3333, 0.5, 0.46], ["Ga", 0.5, 0.8333, 0.46], ["Ga", 0.5, 0.3333, 0.46], ["Ga", 0.6667, 0.6667, 0.46], ["Ga", 0.8333, 1.0, 0.46], ["Ga", 0.6667, 0.1667, 0.46], ["Ga", 0.8333, 0.5, 0.46], ["Ga", 0.0, 0.8333, 0.46], ["Ga", 1.0, 0.3333, 0.46], ["N", 0.0, 0.5, 0.4455], ["N", 0.1667, 0.8333, 0.4455], ["N", 0.0, 0.0, 0.4455], ["N", 0.1667, 0.3333, 0.4455], ["N", 0.3333, 0.6667, 0.4455], ["N", 0.3333, 0.1667, 0.4455], ["N", 0.5, 0.5, 0.4455], ["N", 0.6667, 0.8333, 0.4455], ["N", 0.5, 0.0, 0.4455], ["N", 0.6667, 0.3333, 0.4455], ["N", 0.8333, 0.6667, 0.4455], ["N", 0.8333, 0.1667, 0.4455], ["Ga", 0.0, 0.5, 0.401], ["Ga", 0.1667, 0.8333, 0.401], ["Ga", 0.0, 0.0, 0.401], ["Ga", 0.1667, 0.3333, 0.401], ["Ga", 0.3333, 0.6667, 0.401], ["Ga", 0.3333, 0.1667, 0.401], ["Ga", 0.5, 0.5, 0.401], ["Ga", 0.6667, 0.8333, 0.401], ["Ga", 0.5, 0.0, 0.401], ["Ga", 0.6667, 0.3333, 0.401], ["Ga", 0.8333, 0.6667, 0.401], ["Ga", 0.8333, 0.1667, 0.401], ["N", 0.1667, 0.6667, 0.3865], ["N", 0.3333, 1.0, 0.3865], ["N", 0.1667, 0.1667, 0.3865], ["N", 0.3333, 0.5, 0.3865], ["N", 0.5, 0.8333, 0.3865], ["N", 0.5, 0.3333, 0.3865], ["N", 0.6667, 0.6667, 0.3865], ["N", 0.8333, 1.0, 0.3865], ["N", 0.6667, 0.1667, 0.3865], ["N", 0.8333, 0.5, 0.3865], ["N", 0.0, 0.8333, 0.3865], ["N", 1.0, 0.3333, 0.3865], ["H", 0.3333, 1.0, 0.3634], ["H", 0.1667, 0.1667, 0.3634], ["H", 0.3333, 0.5, 0.3634], ["H", 0.5, 0.8333, 0.3634], ["H", 0.6667, 0.6667, 0.3634], ["H", 0.6667, 0.1667, 0.3634], ["H", 0.8333, 0.5, 0.3634], ["H", 0.0, 0.8333, 0.3634], ["H", 1.0, 0.3333, 0.3634], ["Ga", 0.9995, 0.4989, 0.0003], ["Ga", 0.1684, 0.8359, 0.9988], ["Ga", 0.0004, 0.0012, 0.9997], ["Ga", 0.1654, 0.3354, 0.0029], ["Ga", 0.3378, 0.6686, 0.9978], ["Ga", 0.3279, 0.1656, 0.0004], ["Ga", 0.4963, 0.4985, 0.0024], ["Ga", 0.6697, 0.8368, 0.9986], ["Ga", 0.4978, 0.0018, 0.0005], ["Ga", 0.6639, 0.3359, 0.0003], ["Ga", 0.8349, 0.6671, 0.9992], ["Ga", 0.8328, 0.166, 0.0006], ["N", 0.1697, 0.6684, 0.0127], ["N", 0.3305, 0.0015, 0.0152], ["N", 0.1636, 0.1662, 0.0154], ["N", 0.3319, 0.5025, 0.0155], ["N", 0.5032, 0.8363, 0.0138], ["N", 0.4961, 0.3311, 0.0151], ["N", 0.6674, 0.668, 0.0136], ["N", 0.8341, 0.9985, 0.0148], ["N", 0.6663, 0.1696, 0.0139], ["N", 0.8324, 0.5006, 0.0148], ["N", 0.0009, 0.8348, 0.0139], ["N", 0.9973, 0.3326, 0.0154], ["Ga", 0.1678, 0.6673, 0.0579], ["Ga", 0.3326, 0.0001, 0.059], ["Ga", 0.1661, 0.166, 0.0593], ["Ga", 0.3331, 0.501, 0.0594], ["Ga", 0.5006, 0.8335, 0.0583], ["Ga", 0.4994, 0.3325, 0.0592], ["Ga", 0.6677, 0.6677, 0.0584], ["Ga", 0.8335, 0.9993, 0.0589], ["Ga", 0.6665, 0.1672, 0.0586], ["Ga", 0.8332, 0.5003, 0.0588], ["Ga", 0.0004, 0.8337, 0.0584], ["Ga", 0.9992, 0.3332, 0.0593], ["N", 0.0, 0.5, 0.0735], ["N", 0.1667, 0.8333, 0.0735], ["N", 0.0, 0.0, 0.0735], ["N", 0.1667, 0.3333, 0.0735], ["N", 0.3333, 0.6667, 0.0735], ["N", 0.3333, 0.1667, 0.0735], ["N", 0.5, 0.5, 0.0735], ["N", 0.6667, 0.8333, 0.0735], ["N", 0.5, 0.0, 0.0735], ["N", 0.6667, 0.3333, 0.0735], ["N", 0.8333, 0.6667, 0.0735], ["N", 0.8333, 0.1667, 0.0735], ["Ga", 0.0, 0.5, 0.1179], ["Ga", 0.1667, 0.8333, 0.1179], ["Ga", 0.0, 0.0, 0.1179], ["Ga", 0.1667, 0.3333, 0.1179], ["Ga", 0.3333, 0.6667, 0.1179], ["Ga", 0.3333, 0.1667, 0.1179], ["Ga", 0.5, 0.5, 0.1179], ["Ga", 0.6667, 0.8333, 0.1179], ["Ga", 0.5, 0.0, 0.1179], ["Ga", 0.6667, 0.3333, 0.1179], ["Ga", 0.8333, 0.6667, 0.1179], ["Ga", 0.8333, 0.1667, 0.1179], ["N", 0.1667, 0.6667, 0.1324], ["N", 0.3333, 1.0, 0.1324], ["N", 0.1667, 0.1667, 0.1324], ["N", 0.3333, 0.5, 0.1324], ["N", 0.5, 0.8333, 0.1324], ["N", 0.5, 0.3333, 0.1324], ["N", 0.6667, 0.6667, 0.1324], ["N", 0.8333, 1.0, 0.1324], ["N", 0.6667, 0.1667, 0.1324], ["N", 0.8333, 0.5, 0.1324], ["N", 0.0, 0.8333, 0.1324], ["N", 1.0, 0.3333, 0.1324], ["Ga", 0.1667, 0.6667, 0.1768], ["Ga", 0.3333, 1.0, 0.1768], ["Ga", 0.1667, 0.1667, 0.1768], ["Ga", 0.3333, 0.5, 0.1768], ["Ga", 0.5, 0.8333, 0.1768], ["Ga", 0.5, 0.3333, 0.1768], ["Ga", 0.6667, 0.6667, 0.1768], ["Ga", 0.8333, 1.0, 0.1768], ["Ga", 0.6667, 0.1667, 0.1768], ["Ga", 0.8333, 0.5, 0.1768], ["Ga", 0.0, 0.8333, 0.1768], ["Ga", 1.0, 0.3333, 0.1768], ["N", 0.0, 0.5, 0.1914], ["N", 0.1667, 0.8333, 0.1914], ["N", 0.0, 0.0, 0.1914], ["N", 0.1667, 0.3333, 0.1914], ["N", 0.3333, 0.6667, 0.1914], ["N", 0.3333, 0.1667, 0.1914], ["N", 0.5, 0.5, 0.1914], ["N", 0.6667, 0.8333, 0.1914], ["N", 0.5, 0.0, 0.1914], ["N", 0.6667, 0.3333, 0.1914], ["N", 0.8333, 0.6667, 0.1914], ["N", 0.8333, 0.1667, 0.1914], ["Ga", 0.0, 0.5, 0.2358], ["Ga", 0.1667, 0.8333, 0.2358], ["Ga", 0.0, 0.0, 0.2358], ["Ga", 0.1667, 0.3333, 0.2358], ["Ga", 0.3333, 0.6667, 0.2358], ["Ga", 0.3333, 0.1667, 0.2358], ["Ga", 0.5, 0.5, 0.2358], ["Ga", 0.6667, 0.8333, 0.2358], ["Ga", 0.5, 0.0, 0.2358], ["Ga", 0.6667, 0.3333, 0.2358], ["Ga", 0.8333, 0.6667, 0.2358], ["Ga", 0.8333, 0.1667, 0.2358], ["N", 0.1667, 0.6667, 0.2503], ["N", 0.3333, 1.0, 0.2503], ["N", 0.1667, 0.1667, 0.2503], ["N", 0.3333, 0.5, 0.2503], ["N", 0.5, 0.8333, 0.2503], ["N", 0.5, 0.3333, 0.2503], ["N", 0.6667, 0.6667, 0.2503], ["N", 0.8333, 1.0, 0.2503], ["N", 0.6667, 0.1667, 0.2503], ["N", 0.8333, 0.5, 0.2503], ["N", 0.0, 0.8333, 0.2503], ["N", 1.0, 0.3333, 0.2503], ["H", 0.3333, 1.0, 0.2735], ["H", 0.1667, 0.1667, 0.2735], ["H", 0.3333, 0.5, 0.2735], ["H", 0.5, 0.8333, 0.2735], ["H", 0.6667, 0.6667, 0.2735], ["H", 0.6667, 0.1667, 0.2735], ["H", 0.8333, 0.5, 0.2735], ["H", 0.0, 0.8333, 0.2735], ["H", 1.0, 0.3333, 0.2735], ["O", 0.409, 0.3874, 0.8501], ["Zr", 0.476, 0.3321, 0.9322], ["O", 0.7175, 0.0305, 0.9027], ["O", 0.9704, 0.3384, 0.806], ["Zr", 0.5233, 0.6604, 0.9349], ["O", 0.471, 0.1619, 0.913], ["O", 0.4847, 0.4902, 0.9606], ["Ti", 0.5785, 0.0847, 0.8196], ["O", 0.1884, 0.8292, 0.6814], ["O", 0.6684, 0.8018, 0.6803], ["O", 0.7815, 0.3036, 0.9079], ["O", 0.8391, 0.4766, 0.7696], ["Ti", 0.2366, 0.2794, 0.8657], ["O", 0.4866, 0.6687, 0.8901], ["Zr", 0.2276, 0.9507, 0.8544], ["O", 0.4676, 0.4692, 0.68], ["O", 0.5358, 0.7714, 0.7842], ["Zr", 0.7127, 0.7745, 0.7878], ["O", 0.9474, 0.6442, 0.9048], ["O", 0.4144, 0.9061, 0.9017], ["O", 0.38, 0.6714, 0.9572], ["O", 0.272, 0.4528, 0.7816], ["Zr", 0.0903, 0.9938, 0.7804], ["Zr", 0.9131, 0.2721, 0.879], ["O", 0.7347, 0.2074, 0.8538], ["O", 0.3687, 0.8055, 0.7302], ["O", 0.5854, 0.5099, 0.9069], ["Ti", 0.502, 0.386, 0.7158], ["O", 0.2648, 0.1099, 0.6761], ["O", 0.4682, 0.6378, 0.7269], ["O", 0.7488, 0.0474, 0.7228], ["Ti", 0.01, 0.6503, 0.7774], ["O", 0.4448, 0.0834, 0.8517], ["O", 0.8526, 0.3471, 0.7212], ["O", 0.1468, 0.0939, 0.8582], ["O", 0.9423, 0.7907, 0.7132], ["Zr", 0.1336, 0.9771, 0.7049], ["O", 0.3248, 0.6534, 0.6776], ["O", 0.9517, 0.7745, 0.7759], ["O", 0.2338, 0.9746, 0.7441], ["O", 0.7981, 0.6279, 0.6733], ["Ti", 0.1414, 0.1955, 0.9374], ["O", 0.746, 0.5299, 0.8584], ["O", 0.1718, 0.8568, 0.9568], ["O", 0.5295, 0.3573, 0.7593], ["O", 0.1879, 0.949, 0.8111], ["O", 0.631, 0.1718, 0.7484], ["Ti", 0.2071, 0.6978, 0.7064], ["Ti", 0.8228, 0.0162, 0.9316], ["O", 0.0254, 0.5514, 0.6768], ["Zr", 0.6664, 0.182, 0.7023], ["O", 0.5627, 0.9408, 0.8463], ["Ti", 0.9197, 0.1468, 0.8124], ["Zr", 0.1279, 0.5258, 0.8283], ["O", 0.3233, 0.357, 0.7278], ["O", 0.9931, 0.8078, 0.8563], ["O", 0.8611, 0.6691, 0.9576], ["O", 0.4517, 0.0055, 0.7911], ["Zr", 0.8749, 0.5312, 0.7043], ["O", 0.9756, 0.4764, 0.9594], ["Zr", 0.4248, 0.1282, 0.7602], ["Ti", 0.3088, 0.4933, 0.701], ["O", 0.7274, 0.8068, 0.7413], ["Zr", 0.3487, 0.6477, 0.7651], ["O", 0.6859, 0.8331, 0.9551], ["Ti", 0.7629, 0.7235, 0.7069], ["Ti", 0.1947, 0.2877, 0.7629], ["O", 0.0864, 0.1741, 0.7969], ["Zr", 0.4077, 0.7715, 0.864], ["Zr", 0.9599, 0.161, 0.7068], ["O", 0.6995, 0.7643, 0.8456], ["O", 0.1841, 0.9485, 0.904], ["O", 0.8187, 0.1245, 0.9604], ["O", 0.8401, 0.1887, 0.6753], ["O", 0.0703, 0.0831, 0.7359], ["O", 0.2185, 0.7574, 0.8556], ["O", 0.2873, 0.1884, 0.7755], ["O", 0.0072, 0.2657, 0.7491], ["O", 0.8875, 0.9443, 0.8062], ["Zr", 0.5919, 0.1078, 0.8868], ["O", 0.7056, 0.3545, 0.6772], ["O", 0.1581, 0.3251, 0.9613], ["Zr", 0.8881, 0.9124, 0.8586], ["O", 0.6492, 0.5781, 0.8027], ["O", 0.1243, 0.3527, 0.8577], ["O", 0.5422, 0.9883, 0.681], ["O", 0.1791, 0.6458, 0.7862], ["Zr", 0.8383, 0.477, 0.9341], ["Zr", 0.8354, 0.2801, 0.7653], ["O", 0.984, 0.0202, 0.6796], ["O", 0.0088, 0.0104, 0.9559], ["O", 0.2045, 0.5321, 0.7267], ["O", 0.3339, 0.6141, 0.835], ["O", 0.6914, 0.5413, 0.7231], ["O", 0.1496, 0.336, 0.6807], ["O", 0.2862, 0.2926, 0.9078], ["O", 0.9945, 0.4801, 0.8669], ["O", 0.9952, 0.1783, 0.9119], ["O", 0.9793, 0.6002, 0.8193], ["Ti", 0.3423, 0.9752, 0.9308], ["O", 0.4621, 0.9998, 0.9603], ["Zr", 0.0031, 0.8262, 0.9278], ["Zr", 0.5812, 0.5632, 0.8619], ["Zr", 0.5753, 0.8526, 0.7144], ["O", 0.7503, 0.1008, 0.7944], ["O", 0.8986, 0.1023, 0.8525], ["O", 0.3089, 0.1779, 0.9581], ["O", 0.482, 0.2145, 0.7123], ["Ti", 0.9301, 0.6133, 0.8599], ["O", 0.6281, 0.2749, 0.8054], ["Ti", 0.6636, 0.4326, 0.7871], ["O", 0.874, 0.8859, 0.9047], ["O", 0.651, 0.3634, 0.9583], ["O", 0.0541, 0.6488, 0.7331]]}, "definitions": "The barrier for holes is the channel's valence edge less the insulator's, and that for electrons is the insulator's conduction edge less the channel's. By our own rule, the glass's valence edge passes over one filled level for every 20 anions, which in oxides usually puts it 0.2 to 0.7 eV under the highest, and with nitrogen can put it further. Its conduction edge passes over up to as many empty levels that are spread over fewer than ten atoms.", "run_times": ["r²SCAN and HSE06 on the channel's crystal (4 atoms): 11 s on 16 vCPUs (Intel Xeon).", "melt, quench and vibrations of the glass with PET-MAD, 6 runs (105 atoms): 2,204 to 2,506 s each on 4 vCPUs (AMD EPYC).", "r²SCAN relaxation of the glass in the DFT code, 6 runs (105 atoms): 229 to 558 s each on 16 vCPUs (AMD EPYC).", "levels of the glass in the DFT code, once with HSE06 and twice with dielectric-dependent PBE0, 6 runs (105 atoms): 241 to 384 s each on 16 vCPUs (AMD EPYC).", "melt and quench of the insulator on the channel with PET-MAD, 10 runs (282 atoms): 758 to 1,678 s each on 16 vCPUs (AMD EPYC, Intel Xeon).", "r²SCAN relaxation of the stack in the DFT code, 10 runs (372 atoms): 337 to 527 s each on 16 vCPUs (AMD EPYC, Intel Xeon)."]}